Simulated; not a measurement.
{"formula": "HfTiN2", "space_group": "I4_1/amd", "property": "electric field gradients and quadrupole couplings", "method": {"name": "r²SCAN", "program": "dft", "known_error": "In our tests on 74 crystals, 83 quadrupole couplings of various elements lay typically 10% from the measured ones, and within 25% four times in five, though small ones can be far off."}, "notes": ["The gradients are for atoms at rest. Vzz is the tensor's principal value of largest size. A coupling is the size of eQVzz/h, for the isotope's tabulated quadrupole moment Q (Stone, IAEA, INDC(NDS)-0833, 2021).", "Spin–orbit coupling is left out, which can move the gradients at and beside Hf. In our tests it moved some heavy elements' by next to nothing, and Bi's in Bi₂Se₃ by over half."], "caution": "Some of these results are doubtful; see the notes after them.", "values": {"sites": {"Hf": {"Vzz_1e21_V_per_m2": 2.14, "asymmetry": 0.0, "isotope": "177Hf", "quadrupole_coupling_size_MHz": 174, "highest_NQR_line_MHz": 37.4}, "Ti": {"Vzz_1e21_V_per_m2": -0.8, "asymmetry": 0.0, "isotope": "49Ti", "quadrupole_coupling_size_MHz": 4.75, "highest_NQR_line_MHz": 1.02}, "N": {"Vzz_1e21_V_per_m2": 1.13, "asymmetry": 0.8, "Vzz_axis": "at right angles to c (towards a neighbouring Ti)", "isotope": "14N", "quadrupole_coupling_size_MHz": 0.559, "highest_NQR_line_MHz": 0.531}}}, "structure": {"origin_choice": 2, "cell": {"a": 4.407, "c": 8.779}, "sites": [["Hf", "4a", 0, 0.75, 0.125], ["Ti", "4b", 0, 0.25, 0.375], ["N", "8e", 0, 0.25, 0.1267]], "relaxed_in": "r²SCAN", "starting_structure": "a calculated one from the Alexandria database"}, "ground_state": {"method": "r²SCAN", "program": "dft", "energy_above_hull_meV_per_atom": 39, "magnetic_order": "none"}, "notes_on_the_results": {"notes": ["By Löwdin's projections, N's p orbital along the axis of Vzz holds 1.41 electrons, and the two across it 1.44 each on average. These counts move charge from anions to cations, so they compare only between sites with like neighbours, and to about 0.03 electron. In our tests an imbalance of under 0.2 electron followed the gradient poorly.", "At Hf and Ti, a coarser mesh of k-points may change the gradient by up to a quarter, or by 0.04 × 10²¹ V/m² where it is small."]}, "run_times": {"this_property": ["r²SCAN single point with electric field gradients (8 atoms, 4,800 k-points): 11 s on 16 vCPUs (AMD EPYC).", "r²SCAN single point with electric field gradients (8 atoms, 2,000 k-points): 24 s on 4 vCPUs (AMD EPYC).", "r²SCAN single point (8 atoms, 1,024 k-points): 15 s on 4 vCPUs (AMD EPYC).", "Together these used 5.5 vCPU-minutes."]}}